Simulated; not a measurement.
{"formula": "Co5Zn2GeB2", "space_group": "P4/mbm", "property": "relaxed structure and formation energy", "method": {"name": "r²SCAN", "program": "dft", "known_error": "On magnetic metals in our tests, it missed measured formation enthalpies by 0.08 eV per atom and volumes by 2% on average. Its competing phases and elements may have used any of our builds. Put on one zero, their energies agreed within 0.13 meV per atom in nine of ten, but about one magnetic run in fifty ended in another state."}, "notes": ["A learned potential took the relaxation's first steps, and DFT finished it. No distortion of lower symmetry was looked for, except any that an order of spins or orbitals brings, so the crystal may be unstable against one.", "The hull is built from a list of measured and predicted phases of these elements, in the same method. Most of those were relaxed by a learned potential and then loosely by DFT, which in a few left the potential's cell as it was.", "In our tests the cohesive energies of 22 transition metals missed by 0.4 eV per atom on average, and a compound carries its elements' errors in proportion.", "The states at the Fermi level are averaged over about 0.1 eV.", "A label such as Co1 counts that element's sites, in the structure's order.", "Our list of phases has no other structure of this formula, so none was compared.", "r²SCAN puts the magnetic metals Cr, Fe and Co too low in energy beside many of their compounds, so one that has been made can seem unstable, most of all where that element is among its competing phases. In our tests, the formation energies of CoSb, Co₂P, Zr₂Co, HfCo₂, FeGe, FeSi and Cr₃Si lay about 0.1 to 0.2 eV per atom above measured ones, but those of Pt's alloys with Cr or Fe (CrPt₃, FePt, FePt₃ and Fe₃Pt) lay about as far below."], "caution": "Some of these results are doubtful; see the notes after them.", "values": {"formation_energy_eV_per_atom": -0.106, "energy_above_hull_meV_per_atom": 53, "cohesive_energy_eV_per_atom": 4.39, "band_gap_eV": 0.0, "states_at_fermi_level_per_eV_per_atom": 0.21, "unenhanced_sommerfeld_coefficient_mJ_per_K2_per_mol_of_atoms": 0.5, "density_g_per_cm3": 8.54, "volume_Å3_per_atom": 10.11, "magnetic_order": "antiferromagnetic", "kind_of_order_is_decided_in_this_method": false, "net_moment_μB_per_formula_unit": 0.0, "dimensions_of_bonding": 3, "is_polar": false, "nearest_neighbours_Å": {"Co–B": 1.99, "Co–Ge": 2.39, "Zn–B": 2.46}, "neighbours": {"Co1": "4 B at 2.03 Å, 4 Zn at 2.53 Å and 6 Co (4 at 2.53 and 2 at 2.71 Å)", "Co2": "2 B at 1.99 Å (86° apart), 2 Ge at 2.39 Å, 6 Co at 2.53 to 2.78 Å and 4 Zn (2 at 2.59 and 2 at 2.70 Å)", "Zn": "3 B (1 at 2.46 and 2 at 2.62 Å), 10 Co (2 at 2.53, 4 at 2.59 and 4 at 2.70 Å) and 2 Zn at 2.71 Å", "Ge": "8 Co at 2.39 Å and 2 Ge at 2.71 Å", "B": "6 Co (4 at 1.99 and 2 at 2.03 Å) and 3 Zn (1 at 2.46 and 2 at 2.62 Å)"}, "shortest_distances_of_other_pairs_Å": {"Zn–Ge": 3.19}, "lowest_mixture_of_other_formulas": [{"formula": "CoB", "space_group": "Pnma", "share_of_atoms": 0.4, "formation_energy_eV_per_atom": -0.287, "structure_is_from": "the Materials Project"}, {"formula": "Co2Zn3", "space_group": "P4_132", "share_of_atoms": 0.333, "formation_energy_eV_per_atom": -0.069, "structure_is_from": "our own calculations"}, {"formula": "CoGe", "space_group": "Pnma", "share_of_atoms": 0.2, "formation_energy_eV_per_atom": -0.104, "structure_is_by_analogy": true}, {"formula": "Co", "share_of_atoms": 0.067}], "energy_above_that_mixture_meV_per_atom": 53}, "structure": {"cell": {"a": 8.637, "c": 2.71}, "sites": [["Co", "2c", 0, 0.5, 0.5], ["Co", "8j", 0.0718, 0.2156, 0.5], ["Zn", "4g", 0.1752, 0.6752, 0], ["Ge", "2a", 0, 0, 0], ["B", "4g", 0.3763, 0.8763, 0]], "relaxed_in": "r²SCAN", "before_relaxation": {"source": "a calculated one from the Alexandria database", "space_group": "P4/mbm", "cell": {"a": 8.75, "c": 2.722}, "sites": [["Co", "2c", 0, 0.5, 0.5], ["Co", "8j", 0.0717, 0.2162, 0.5], ["Zn", "4g", 0.1753, 0.6753, 0], ["Ge", "2a", 0, 0, 0], ["B", "4g", 0.3769, 0.8769, 0]]}}, "notes_on_the_results": {"notes": ["The formation energy is relative to ferromagnetic fcc Co (lower in r²SCAN than its usual form), hcp Zn, diamond Ge and α-rhombohedral B.", "The magnetic order is undecided, since the lowest states are too close to rank with confidence. DFT often gives a metal weak moments that the real one lacks, so this one's may not be real.", "Its electrons could fill whole bands, but these overlap the next by at least 0.98 eV."]}, "run_times": {"relaxation_and_ground_state": ["The learned potential PET-OMat, first guess at the structure, which DFT may not use (20 atoms): 11 s on 4 vCPUs (AMD EPYC).", "r²SCAN single point, 5 runs (20 atoms): from 16 s (144 k-points, light settings) to 58 s (144 k-points, spin-polarised, light settings) on 4 vCPUs (Intel Xeon), summing to 2.6 min.", "r²SCAN single point, 76 runs: from 8 s (20 atoms, 450 k-points) to 4.2 min (20 atoms, 144 k-points, spin-polarised, light settings) on 16 vCPUs, summing to 87 min.", "r²SCAN relaxation, 4 runs (20 atoms, spin-polarised): from 21 s (180 k-points, 6 steps) to 3.3 min (450 k-points, 9 steps) on 16 vCPUs, summing to 5.0 min.", "r²SCAN single point with band energies (20 atoms, 450 k-points, bands at 191 k-points, spin-polarised): 1.9 min on 16 vCPUs (Intel Xeon).", "Together these used 25 vCPU-hours."]}}